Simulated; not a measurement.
{"formula": "BiSbSe3", "space_group": "Pnma", "property": "infrared spectrum", "method": {"name": "r²SCAN+rVV10, from the harmonic vibrations at Γ and the Born charges, with the response to a field in r²SCAN", "program": "dft", "known_error": "In our tests of r²SCAN on 200 measured infrared and Raman lines of 41 crystals, half of the frequencies were within 1.6% and nine in ten within 7%, soft ones worst, but no intensity was compared with a measurement."}, "notes": ["By symmetry, the optical modes are 10Ag + 5B1g + 10B2g + 5B3g, seen in Raman spectra alone; 9B1u + 4B2u + 9B3u, seen in infrared spectra alone; and 5Au, seen in neither.", "Only a few kinds of bond are examined in naming a mode's motion, so it may also stretch others.", "The lines are at their harmonic, transverse frequencies. Stability away from Γ wasn't calculated. Intensities are areas, averaged over directions and for a mole of the formula as it's written. A relative one has the largest as 100, and is null where symmetry forbids the line. Brackets give the direction of the field that is absorbed. Only the main shares of the kinetic energy are given.", "The remaining notes are on the crystal's structure and ground state.", "The ground state's band edges weren't searched for again with spin–orbit coupling, so its gap with that may be too wide. The ground state's two gaps alone don't show whether spin–orbit coupling has inverted the bands.", "Without spin–orbit coupling, the gap in r²SCAN+rVV10 of a compound of Pb, Bi or Po can be far wider than the real one, as it is in PbTe and Bi₂Te₃.", "With spin–orbit coupling a gap in r²SCAN+rVV10 is usually too narrow, unless the bands are inverted, so it needn't be nearer the real one than the gap without."], "caution": "Some of these results are doubtful; see the notes after them.", "structure": {"cell": {"a": 10.868, "b": 4.076, "c": 13.413}, "sites": [["Bi", "4c", 0.163, 0.25, 0.0378], ["Sb", "4c", 0.0363, 0.25, 0.6367], ["Se", "4c", 0.1457, 0.25, 0.4605], ["Se", "4c", 0.3183, 0.25, 0.2102], ["Se", "4c", 0.4741, 0.25, 0.6293]], "relaxed_in": "r²SCAN+rVV10", "starting_structure": "a calculated one from the Alexandria database"}, "values": {"infrared_active_lines": 22, "strongest_line_cm-1": 89, "its_intensity_km_per_mol": 966, "total_intensity_km_per_mol": 2248, "highest_polar_longitudinal_frequency_cm-1": 207, "lines": [{"frequency_cm-1": 16, "symmetry": "Au", "relative_intensity": null, "raman_active": false, "kinetic_energy": "Bi 43%, Se 36%, Sb 21%"}, {"frequency_cm-1": 17, "symmetry": "B1u (∥ c)", "relative_intensity": 0, "raman_active": false, "kinetic_energy": "Bi 42%, Se 36%, Sb 23%"}, {"frequency_cm-1": 32, "symmetry": "B2g", "relative_intensity": null, "raman_active": true, "kinetic_energy": "Bi 65%, Se 26%"}, {"frequency_cm-1": 39, "symmetry": "B3u (∥ a)", "relative_intensity": 5, "raman_active": false, "kinetic_energy": "Bi 55%, Se 38%"}, {"frequency_cm-1": 39, "symmetry": "Ag", "relative_intensity": null, "raman_active": true, "kinetic_energy": "Bi 70%, Se 18%"}, {"frequency_cm-1": 42, "symmetry": "B1g", "relative_intensity": null, "raman_active": true, "kinetic_energy": "Bi 63%, Se 24%"}, {"frequency_cm-1": 43, "symmetry": "B3u (∥ a)", "relative_intensity": 0, "raman_active": false, "kinetic_energy": "Sb 54%, Se 33%"}, {"frequency_cm-1": 44, "symmetry": "B3g", "relative_intensity": null, "raman_active": true, "kinetic_energy": "Bi 75%, Se 20%"}, {"frequency_cm-1": 51, "symmetry": "Ag", "relative_intensity": null, "raman_active": true, "kinetic_energy": "Sb 39%, Bi 31%, Se 30%"}, {"frequency_cm-1": 51, "symmetry": "B1u (∥ c)", "relative_intensity": 4, "raman_active": false, "kinetic_energy": "Sb 40%, Se 33%, Bi 27%"}, {"frequency_cm-1": 51, "symmetry": "Au", "relative_intensity": null, "raman_active": false, "kinetic_energy": "Sb 45%, Bi 32%, Se 22%"}, {"frequency_cm-1": 52, "symmetry": "B1g", "relative_intensity": null, "raman_active": true, "kinetic_energy": "Sb 69%, Bi 17%"}, {"frequency_cm-1": 52, "symmetry": "B2u (∥ b)", "relative_intensity": 0, "raman_active": false, "kinetic_energy": "Sb 40%, Bi 39%, Se 21%"}, {"frequency_cm-1": 53, "symmetry": "B3g", "relative_intensity": null, "raman_active": true, "kinetic_energy": "Sb 77%, Se 17%"}, {"frequency_cm-1": 60, "symmetry": "B2g", "relative_intensity": null, "raman_active": true, "kinetic_energy": "Sb 43%, Se 42%"}, {"frequency_cm-1": 67, "symmetry": "Ag", "relative_intensity": null, "raman_active": true, "kinetic_energy": "Se 51%, Sb 48%"}, {"frequency_cm-1": 76, "symmetry": "B1u (∥ c)", "relative_intensity": 0, "raman_active": false, "kinetic_energy": "Bi 46%, Se 41%", "motion": "stretches Bi–Se"}, {"frequency_cm-1": 76, "symmetry": "B2g", "relative_intensity": null, "raman_active": true, "kinetic_energy": "Sb 47%, Se 40%"}, {"frequency_cm-1": 79, "symmetry": "B3u (∥ a)", "relative_intensity": 33, "raman_active": false, "kinetic_energy": "Bi 51%, Se 38%", "motion": "stretches Bi–Se"}, {"frequency_cm-1": 87, "symmetry": "B2g", "relative_intensity": null, "raman_active": true, "kinetic_energy": "Se 43%, Bi 42%, Sb 15%"}, {"frequency_cm-1": 89, "symmetry": "B2u (∥ b)", "relative_intensity": 100, "raman_active": false, "kinetic_energy": "Se 58%, Sb 31%", "motion": "stretches Sb–Se"}, {"frequency_cm-1": 89, "symmetry": "B3u (∥ a)", "relative_intensity": 36, "raman_active": false, "kinetic_energy": "Se 69%, Sb 25%", "motion": "stretches Bi–Se"}, {"frequency_cm-1": 91, "symmetry": "Ag", "relative_intensity": null, "raman_active": true, "kinetic_energy": "Bi 41%, Se 41%, Sb 18%"}, {"frequency_cm-1": 91, "symmetry": "Au", "relative_intensity": null, "raman_active": false, "kinetic_energy": "Se 66%, Sb 23%", "motion": "stretches Sb–Se and Bi–Se"}, {"frequency_cm-1": 97, "symmetry": "B1u (∥ c)", "relative_intensity": 0, "raman_active": false, "kinetic_energy": "Se 77%, Sb 21%", "motion": "stretches Bi–Se"}, {"frequency_cm-1": 99, "symmetry": "B2g", "relative_intensity": null, "raman_active": true, "kinetic_energy": "Se 79%, Bi 19%", "motion": "stretches Bi–Se"}, {"frequency_cm-1": 104, "symmetry": "B1g", "relative_intensity": null, "raman_active": true, "kinetic_energy": "Se 91%", "motion": "stretches Bi–Se and Sb–Se"}, {"frequency_cm-1": 104, "symmetry": "B3g", "relative_intensity": null, "raman_active": true, "kinetic_energy": "Se 88%", "motion": "stretches Bi–Se and Sb–Se"}, {"frequency_cm-1": 112, "symmetry": "Ag", "relative_intensity": null, "raman_active": true, "kinetic_energy": "Se 85%", "motion": "stretches Bi–Se"}, {"frequency_cm-1": 118, "symmetry": "Ag", "relative_intensity": null, "raman_active": true, "kinetic_energy": "Se 79%, Bi 18%", "motion": "stretches Bi–Se"}, {"frequency_cm-1": 123, "symmetry": "Au", "relative_intensity": null, "raman_active": false, "kinetic_energy": "Se 87%", "motion": "stretches Sb–Se"}, {"frequency_cm-1": 125, "symmetry": "B2g", "relative_intensity": null, "raman_active": true, "kinetic_energy": "Se 82%", "motion": "stretches Bi–Se"}, {"frequency_cm-1": 125, "symmetry": "B2u (∥ b)", "relative_intensity": 3, "raman_active": false, "kinetic_energy": "Se 91%", "motion": "stretches Sb–Se"}, {"frequency_cm-1": 129, "symmetry": "B1g", "relative_intensity": null, "raman_active": true, "kinetic_energy": "Se 78%, Sb 16%", "motion": "stretches Sb–Se"}, {"frequency_cm-1": 131, "symmetry": "B3g", "relative_intensity": null, "raman_active": true, "kinetic_energy": "Se 82%, Sb 15%", "motion": "stretches Sb–Se"}, {"frequency_cm-1": 133, "symmetry": "B3u (∥ a)", "relative_intensity": 6, "raman_active": false, "kinetic_energy": "Se 82%", "motion": "stretches Bi–Se and Sb–Se"}, {"frequency_cm-1": 136, "symmetry": "B1u (∥ c)", "relative_intensity": 5, "raman_active": false, "kinetic_energy": "Se 82%", "motion": "stretches Bi–Se and Sb–Se"}, {"frequency_cm-1": 137, "symmetry": "B3g", "relative_intensity": null, "raman_active": true, "kinetic_energy": "Se 93%", "motion": "stretches Bi–Se"}, {"frequency_cm-1": 138, "symmetry": "Au", "relative_intensity": null, "raman_active": false, "kinetic_energy": "Se 89%", "motion": "stretches Bi–Se"}, {"frequency_cm-1": 138, "symmetry": "B2u (∥ b)", "relative_intensity": 7, "raman_active": false, "kinetic_energy": "Se 88%", "motion": "stretches Bi–Se"}, {"frequency_cm-1": 138, "symmetry": "B1g", "relative_intensity": null, "raman_active": true, "kinetic_energy": "Se 94%", "motion": "stretches Bi–Se"}, {"frequency_cm-1": 141, "symmetry": "B3u (∥ a)", "relative_intensity": 3, "raman_active": false, "kinetic_energy": "Se 98%", "motion": "stretches Bi–Se"}, {"frequency_cm-1": 141, "symmetry": "B1u (∥ c)", "relative_intensity": 0, "raman_active": false, "kinetic_energy": "Se 95%", "motion": "stretches Bi–Se"}, {"frequency_cm-1": 148, "symmetry": "Ag", "relative_intensity": null, "raman_active": true, "kinetic_energy": "Se 77%", "motion": "stretches Bi–Se"}, {"frequency_cm-1": 159, "symmetry": "B2g", "relative_intensity": null, "raman_active": true, "kinetic_energy": "Se 93%", "motion": "stretches Bi–Se"}, {"frequency_cm-1": 162, "symmetry": "Ag", "relative_intensity": null, "raman_active": true, "kinetic_energy": "Se 89%", "motion": "stretches Bi–Se"}, {"frequency_cm-1": 167, "symmetry": "B3u (∥ a)", "relative_intensity": 2, "raman_active": false, "kinetic_energy": "Se 83%", "motion": "stretches Bi–Se and Sb–Se"}, {"frequency_cm-1": 172, "symmetry": "B2g", "relative_intensity": null, "raman_active": true, "kinetic_energy": "Se 76%", "motion": "stretches Bi–Se"}, {"frequency_cm-1": 173, "symmetry": "B1u (∥ c)", "relative_intensity": 21, "raman_active": false, "kinetic_energy": "Se 62%, Sb 24%", "motion": "stretches Sb–Se and Bi–Se"}, {"frequency_cm-1": 181, "symmetry": "B1u (∥ c)", "relative_intensity": 0, "raman_active": false, "kinetic_energy": "Se 76%", "motion": "stretches Bi–Se and Sb–Se"}, {"frequency_cm-1": 181, "symmetry": "Ag", "relative_intensity": null, "raman_active": true, "kinetic_energy": "Se 71%, Sb 27%", "motion": "stretches Sb–Se"}, {"frequency_cm-1": 185, "symmetry": "B2g", "relative_intensity": null, "raman_active": true, "kinetic_energy": "Se 68%, Sb 24%", "motion": "stretches Sb–Se"}, {"frequency_cm-1": 187, "symmetry": "B3u (∥ a)", "relative_intensity": 3, "raman_active": false, "kinetic_energy": "Se 55%, Sb 34%", "motion": "stretches Sb–Se"}, {"frequency_cm-1": 194, "symmetry": "Ag", "relative_intensity": null, "raman_active": true, "kinetic_energy": "Se 58%, Sb 32%", "motion": "stretches Sb–Se"}, {"frequency_cm-1": 198, "symmetry": "B2g", "relative_intensity": null, "raman_active": true, "kinetic_energy": "Se 52%, Sb 43%", "motion": "stretches Sb–Se"}, {"frequency_cm-1": 200, "symmetry": "B1u (∥ c)", "relative_intensity": 3, "raman_active": false, "kinetic_energy": "Se 57%, Sb 40%", "motion": "stretches Sb–Se"}, {"frequency_cm-1": 203, "symmetry": "B3u (∥ a)", "relative_intensity": 0, "raman_active": false, "kinetic_energy": "Se 62%, Sb 28%", "motion": "stretches Sb–Se"}]}, "ground_state": {"method": "r²SCAN+rVV10", "program": "dft", "energy_above_hull_meV_per_atom": 13, "magnetic_order": "none"}, "notes_on_the_results": {"notes": ["The Born charges, as means over directions and each element's atoms, are 5.15 for Bi, 4.51 for Sb and −3.22 for Se. A line's dipole needn't follow from the mean Born charges, since their principal values run from 1.89 to 7.50 for Bi, from 3.39 to 5.99 for Sb and from −4.18 to −1.25 for Se.", "The lowest vibration at Γ, at 16 cm⁻¹, is too near zero to tell whether the crystal would distort.", "Spin–orbit coupling may invert the bands, and these values, which leave it out, could then be far off.", "The remaining notes are on the crystal's structure and ground state.", "Another structure of this formula, one from the Materials Project in space group Pnma too but with its atoms arranged differently, lies 8 meV per atom below the crystal."]}, "run_times": {"this_property": ["r²SCAN+rVV10 finite-difference Γ-point phonons with their ground state (20 atoms, 48 k-points): 4.6 min on 16 vCPUs (AMD EPYC).", "r²SCAN DFPT permittivity and Born charges with their ground state (20 atoms, 48 k-points, 144-point k-mesh for the density and further k-points of its own for the field's response): 6.6 min on 16 vCPUs (AMD EPYC).", "Together these used 3.0 vCPU-hours."]}}